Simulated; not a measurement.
{"formula": "BaHfP2", "space_group": "R-3m", "property": "relaxed structure and formation energy", "method": {"name": "r²SCAN", "program": "dft", "known_error": "On compounds other than oxides and halides in our tests, it missed measured formation enthalpies by 0.06 eV per atom and volumes by 1.6% on average. Its competing phases and elements may have used any of our builds. Put on one zero, their energies agreed within 0.13 meV per atom in nine of ten, but about one magnetic run in fifty ended in another state."}, "notes": ["A learned potential took the relaxation's first steps, and DFT finished it. No distortion of lower symmetry was looked for, except any that an order of spins or orbitals brings, so the crystal may be unstable against one.", "The values with spin–orbit coupling rest on a further run, with no atom moved. All the others leave it out.", "The hull is built from a list of measured and predicted phases of these elements, in the same method. Most of those were relaxed by a learned potential and then loosely by DFT, which in a few left the potential's cell as it was.", "In our tests the cohesive energies of 22 transition metals missed by 0.4 eV per atom on average, and a compound carries its elements' errors in proportion.", "The states at the Fermi level are averaged over about 0.1 eV.", "The formation energy is relative to bcc Ba, hcp Hf and black P (measured enthalpies usually start from red P or else from white P, which lies higher).", "Our list of phases has no other structure of this formula, so none was compared."], "values": {"formation_energy_eV_per_atom": -1.322, "energy_above_hull_meV_per_atom": 17, "cohesive_energy_eV_per_atom": 5.11, "band_gap_eV": 0.0, "states_at_fermi_level_per_eV_per_atom": 0.12, "unenhanced_sommerfeld_coefficient_mJ_per_K2_per_mol_of_atoms": 0.28, "density_g_per_cm3": 6.38, "volume_Å3_per_atom": 24.58, "magnetic_order": "none", "formation_energy_with_spin_orbit_eV_per_atom": -1.32, "band_gap_with_spin_orbit_eV": 0.0, "states_at_fermi_level_with_spin_orbit_per_eV_per_atom": 0.12, "dimensions_of_bonding": 3, "is_polar": false, "nearest_neighbours_Å": {"Hf–P": 2.69, "Ba–P": 3.18}, "neighbours": {"Ba": "6 P at 3.18 Å [BaP₆ octahedron, angles 77 to 103°]", "Hf": "6 P at 2.69 Å [HfP₆ octahedron, angles 85 to 95°]", "P": "3 Hf at 2.69 Å and 3 Ba at 3.18 Å"}, "shortest_distances_of_other_pairs_Å": {"Ba–Ba": 3.97, "Hf–Hf": 3.97}, "lowest_mixture_of_other_formulas": [{"formula": "HfP", "space_group": "P6_3/mmc", "share_of_atoms": 0.429, "formation_energy_eV_per_atom": -1.437, "structure_is_from": "the Materials Project"}, {"formula": "Ba4HfP4", "space_group": "P-43n", "share_of_atoms": 0.321, "formation_energy_eV_per_atom": -1.337, "structure_is_by_analogy": true}, {"formula": "Ba3P4", "space_group": "Fdd2", "share_of_atoms": 0.25, "formation_energy_eV_per_atom": -1.173, "structure_is_from": "the Materials Project"}], "energy_above_that_mixture_meV_per_atom": 17}, "structure": {"cell": {"a": 3.966, "c": 21.653}, "sites": [["Ba", "3a", 0, 0, 0], ["Hf", "3b", 0, 0, 0.5], ["P", "6c", 0, 0, 0.2315]], "relaxed_in": "r²SCAN", "before_relaxation": {"source": "a calculated one from the Alexandria database", "space_group": "R-3m", "cell": {"a": 3.976, "c": 21.65}, "sites": [["Ba", "3a", 0, 0, 0], ["Hf", "3b", 0, 0, 0.5], ["P", "6c", 0, 0, 0.2313]]}}, "notes_on_the_results": {"notes": ["Through its 6 P, Ba shares edges with 6 Ba and 6 Hf, and corners with 6 Hf. Through its 6 P, Hf shares edges with 6 Ba and 6 Hf, and corners with 6 Ba.", "No moments survive from a start with parallel spins.", "It has no gap, as the valence and conduction bands overlap, by at least 0.63 eV.", "With spin–orbit coupling it has no gap, as the valence and conduction bands overlap by at least 0.69 eV. Without it there is none, as they overlap by at least 0.63 eV. The two overlaps come from different k-points, so a change in them needn't all be the coupling's."]}, "run_times": {"relaxation_and_ground_state": ["The learned potential PET-MAD, first guess at the structure, which DFT may not use (4 atoms): 11 s on 4 vCPUs (AMD EPYC).", "r²SCAN single point, 3 runs (4 atoms): from 7 s (108 k-points, spin-polarised) to 12 s (392 k-points, spin-polarised, light settings) on 4 vCPUs, summing to 28 s.", "r²SCAN relaxation (4 atoms, 400 k-points, 4 steps): 8 s on 4 vCPUs (AMD EPYC).", "r²SCAN relaxation (4 atoms, 2,704 k-points, 5 steps): 35 s on 16 vCPUs (Intel Xeon).", "r²SCAN single point with band energies, 2 runs (4 atoms, 500 k-points): 5 s (bands at 8 k-points) and 13 s (bands at 276 k-points) on 4 vCPUs (AMD EPYC).", "r²SCAN single point with band energies (4 atoms, 500 k-points, bands at 836 k-points): 9 s on 16 vCPUs (Intel Xeon).", "r²SCAN single point with density of states (4 atoms, 1,728 k-points): 9 s on 4 vCPUs (AMD EPYC).", "r²SCAN+SOC single point with density of states (4 atoms, 1,728 k-points): 16 s on 16 vCPUs (Intel Xeon).", "r²SCAN+SOC single point with band energies (4 atoms, 1,728 k-points, bands at 10 k-points): 12 s on 16 vCPUs (Intel Xeon).", "Together these used 24 vCPU-minutes."]}}